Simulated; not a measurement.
{"formula": "LaFe2B2", "space_group": "I4/mmm", "property": "magnetic ground state among collinear orders", "method": {"name": "r²SCAN", "program": "dft", "known_error": "On metals of V to Ni other than oxides and halides in our tests, it told rightly whether a magnet has a net moment or is an antiferromagnet in 82 of 96, made strong magnets' net moments 14% too large on average, and gave moments to 13 of 22 that have no magnetic order. Its competing phases and elements may have used any of our builds. Put on one zero, their energies agreed within 0.13 meV per atom in nine of ten, but about one magnetic run in fifty ended in another state."}, "notes": ["The moments are spins alone, and a site's is that within a sphere whose radius is about 0.4 of its atom's shortest bond.", "r²SCAN puts the magnetic metals Cr, Fe and Co too low in energy beside many of their compounds, so one that has been made can seem unstable, most of all where that element is among its competing phases.", "Plain r²SCAN's moments in the antiferromagnetic metals that we tested were about right where the measured ones are large, but 1 to 2 μB too high where those are about 2 μB or less. Plain r²SCAN also gives moments, small or large, to many metals that have no magnetic order."], "caution": "Some of these results are doubtful; see the notes after them.", "structure": {"cell": {"a": 3.583, "c": 10.656}, "sites": [["La", "2a", 0, 0, 0], ["Fe", "4d", 0, 0.5, 0.25], ["B", "4e", 0, 0, 0.3364]], "relaxed_in": "r²SCAN", "starting_structure": "a calculated one from the Alexandria database"}, "values": {"magnetic_order": "antiferromagnetic", "kind_of_order_is_decided_in_this_method": true, "net_moment_μB_per_formula_unit": 0.0, "site_moments_μB": {"Fe": [1.45, -1.45], "B": [0.11, -0.11]}, "list_of_orders": [{"order": "the ground state's order (spins opposed in none of the Fe–Fe pairs at 2.56 Å and all at 5.23 Å)", "energy_meV_per_magnetic_atom": -5.2}, {"order": "spins opposed in none of the Fe–Fe pairs at 2.56 Å and half at 5.23 Å", "energy_meV_per_magnetic_atom": -3.3}, {"order": "parallel spins", "energy_meV_per_magnetic_atom": 0}, {"order": "spins opposed in 1/4 of the Fe–Fe pairs at 2.56 Å and all at 5.23 Å", "energy_meV_per_magnetic_atom": 41}, {"order": "spins opposed in all of the Fe–Fe pairs at 2.56 Å and all at 5.23 Å", "energy_meV_per_magnetic_atom": 116}]}, "ground_state": {"method": "r²SCAN", "program": "dft", "energy_above_hull_meV_per_atom": 70}, "notes_on_the_results": {"notes": ["By their coarse meshes of k-points, the list's energies can be several meV off.", "Learned potentials relaxed some other structures of this formula and put them higher, and DFT didn't calculate them, so one may still be lower.", "Spins are parallel out to 5.07 Å, and opposed in all of the Fe–Fe pairs at 5.33 Å and in none at 5.67 Å. The spins form alternating (001) layers, 5.3 Å apart.", "This is the lowest state found from 16 collinear starts. The list's distances and energies, per Fe, are from rougher runs with fewer k-points, on the structure relaxed from parallel spins. With the two compared states relaxed and with the full k-points, this state lies 8.0 meV per Fe below parallel spins. The list leaves out further states, from +78 up."]}}